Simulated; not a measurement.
{"material": "amorphous SiO₂/largely crystalline HfO₂ with an oxide layer of 50% Dy and 50% Y", "family": "dipole layers between amorphous silica and largely crystalline hafnia", "design": {"dopant": "Dy", "codopant": "Y", "share": 50}, "added_cations_1e14_per_cm2": {"Dy": 3.63, "Y": 3.63}, "method": "Learned potentials made this structure. NEP89 quenched the two films, and PET-MAD relaxed them, and then, with every mass set to 25 u, melted the middle of the stack at 5000 K, held it at 3200 K for 4.5 ps, cooled it to 1400 K in 9 ps and then to 100 K, and relaxed it. r²SCAN in our DFT code at 500 eV (PAW, Γ point, dipole correction) then relaxed it for up to 12 steps, towards 0.12 eV/Å. Atoms tagged 0 stayed where the potentials put them, and those tagged 2 moved as one body. The undoped stacks' and crystalline oxides' values were calculated beforehand in our DFT code, with the same PAW files. A threshold shift is the vacuum step of a blank, which is the same stack with a layer of HfO₂, less this stack's. The learned potential is poor for open 4f shells, so it melted Y in place of Dy, and only the DFT relaxation tells the two apart. There Dy is trivalent, with its 4f electrons held in the core, so their levels are left out of the gap.", "check_against_measurements": "This method missed its check: for six elements, differences between mean shifts were 0.32 V off, where 0.25 was allowed and predicting no change gives 0.44. That supports a large change's direction, and not its size. The other quantities are unchecked. Measured with Dy alone, in other stacks: about −0.25 V from a 1 nm cap, of which an unknown share reached the interface (Van Elshocht et al., Journal of Vacuum Science and Technology B 27, 209, 2009). Measured with Y alone, in other stacks: −0.14 V for 0.1 nm of its oxide, and −0.22 V for 0.7 nm (Zheng et al., IEEE Transactions on Electron Devices, 2022).", "limits": "There is no silicon channel, gate metal or fixed charge, and the layer was put at the interface by hand. The potentials have no explicit long-range electrostatics. PET-MAD's energies favour large dipoles more than r²SCAN's do, so it probably exaggerates differences between layers. The slab's free faces can set its gap. The melt's height is fixed by an assumed volume for each oxide, which the added thickness mostly repeats.", "note": "This is one small glass. Its step scatters from glass to glass by 0.6 to 1.2 V, depending on the layer, so only the mean of many is a prediction. A state's shares are as our DFT code divides it among the atoms, and another division would give other shares.", "caution": "Some of these results are doubtful; see the notes after them.", "zero_of_the_shifts": "The blank only adds HfO₂ to HfO₂, which should shift nothing, yet its vacuum step lies 0.26 ± 0.05 V from that of the stack with no layer, for an unknown cause. So the zero of these shifts is unsure by about that much, and those from the blank were mostly more negative than the measured ones.", "threshold_shift_of_all_cells_V": {"mean": -0.301, "standard_error": 0.07, "cells": 128, "mean_from_the_stack_with_no_layer": -0.036}, "r2SCAN": {"vacuum_step_hafnia_less_silica_eV": -1.824, "slab_gap_eV": 3.959, "highest_filled_state_shares": {"Si": 0.02, "O": 0.94, "Hf": 0.01, "Dy": 0.01, "Y": 0.01}, "lowest_empty_state_shares": {"Si": 0.0, "O": 0.41, "Hf": 0.58, "Dy": 0.0, "Y": 0.01}, "threshold_shift_V": 0.451, "largest_force_left_eV_per_angstrom": 0.119, "dopants": {"Dy": {"effective_coordination_number": 5.9, "oxygen_bond_angstrom": 2.271, "share_of_its_oxygens_on_Si": 0.29, "share_of_its_oxygens_on_Hf": 0.76}, "Y": {"effective_coordination_number": 4.78, "oxygen_bond_angstrom": 2.216, "share_of_its_oxygens_on_Si": 0.44, "share_of_its_oxygens_on_Hf": 0.67}}, "Si_O_Si_bridges": 40, "oxygens_on_one_Si": 15, "O_O_bonds": 0}, "structure_from_the_learned_potentials": {"cell_angstrom": [10.5, 10.5, 29.0], "elements": "Si Si Si O Si O Si O O O O Si Si Si Si O O Si O Si Si O O Si O Si O O Si O O Si O Si O Si Si O Si Si Si O O O O O O O O Si O O O O Si O O O O O O O O O O O O O O O O O O Hf Hf O O O O O O O O O Hf O O O O O O O O Hf O O O Hf O Hf O O Hf O Hf Hf Hf O O O Hf O O Hf Hf O O Hf O O Hf Hf O O O Hf Hf O O Hf Hf O Hf O O O O Hf Hf O O Hf O O O Dy Dy O O O O O O O Dy Y O O Dy O Y Y O Y", "tags": "10111100011101110101110110100110100001000111000001010100100100000101011121111211211122212221211122121122112222222211222211212111121121211212122111111111111111111111", "positions_angstrom": [[2.746, 7.105, 11.082], [4.583, 10.281, 6.107], [5.638, 6.219, 11.057], [0.72, 0.255, 10.957], [0.951, 1.822, 18.206], [8.283, 3.827, 10.061], [7.96, 3.932, 8.493], [3.571, 0.845, 5.349], [2.392, 4.998, 7.611], [1.736, 3.446, 12.921], [5.919, 6.972, 9.652], [8.767, 4.611, 14.01], [2.43, 1.911, 5.866], [2.286, 10.33, 11.07], [4.505, 3.285, 10.387], [3.023, 0.562, 9.799], [4.439, 0.126, 7.71], [1.736, 4.275, 11.531], [9.932, 1.533, 7.365], [9.333, 4.714, 10.9], [9.702, 10.247, 10.823], [4.238, 7.075, 11.898], [4.771, 2.489, 8.888], [4.113, 7.525, 13.652], [5.24, 4.733, 10.59], [3.667, 1.329, 8.512], [3.189, 6.495, 9.659], [2.744, 3.464, 5.438], [8.448, 7.494, 6.664], [9.22, 6.149, 14.334], [2.887, 0.29, 12.456], [3.612, 7.319, 6.394], [1.892, 5.941, 11.861], [7.721, 10.218, 5.926], [0.664, 5.128, 5.745], [2.115, 6.365, 8.443], [6.062, 6.389, 8.133], [8.99, 10.257, 12.297], [2.249, 4.91, 5.986], [8.604, 1.15, 8.219], [9.87, 1.815, 5.762], [2.9, 3.697, 10.547], [9.766, 8.704, 10.317], [9.068, 6.231, 10.344], [9.361, 3.34, 5.424], [0.924, 1.578, 5.297], [7.606, 2.42, 8.034], [9.434, 7.773, 7.942], [8.337, 8.736, 5.623], [9.83, 7.358, 9.452], [4.711, 6.505, 7.272], [4.943, 2.369, 11.598], [7.852, 10.403, 7.538], [7.843, 8.692, 15.056], [9.651, 4.77, 6.168], [9.295, 4.494, 7.74], [0.761, 6.64, 9.241], [6.132, 10.405, 5.58], [3.072, 6.178, 5.338], [9.046, 4.403, 12.444], [4.128, 8.732, 5.808], [7.008, 7.414, 7.358], [8.808, 6.131, 5.833], [6.715, 4.896, 8.122], [2.352, 7.602, 7.404], [2.599, 7.865, 14.008], [8.712, 0.802, 5.182], [2.284, 8.64, 10.996], [2.51, 1.845, 7.493], [8.947, 0.711, 9.745], [6.716, 6.413, 12.176], [0.355, 4.211, 10.681], [8.746, 1.672, 23.744], [3.857, 7.141, 19.552], [9.218, 10.387, 19.523], [4.544, 6.482, 17.788], [5.845, 1.407, 17.205], [8.716, 3.423, 21.79], [10.445, 3.071, 18.1], [7.432, 4.949, 19.712], [1.062, 8.658, 23.818], [9.902, 8.494, 20.124], [1.43, 5.393, 15.594], [2.05, 6.138, 19.129], [4.871, 5.16, 22.274], [8.75, 8.664, 23.754], [8.714, 10.412, 21.798], [3.545, 0.216, 17.953], [5.991, 3.414, 21.978], [3.501, 1.665, 23.756], [8.719, 6.922, 21.789], [7.41, 0.62, 19.454], [0.746, 6.917, 21.989], [6.267, 5.274, 18.007], [3.205, 3.648, 17.785], [9.976, 5.091, 20.12], [3.502, 8.656, 23.744], [7.46, 6.914, 23.371], [1.928, 1.983, 19.531], [10.126, 5.168, 22.276], [7.761, 3.544, 17.693], [7.068, 6.312, 16.515], [7.455, 3.418, 23.37], [3.467, 6.894, 21.796], [8.538, 6.627, 19.803], [2.82, 0.135, 19.801], [10.126, 8.663, 22.287], [3.461, 10.417, 21.8], [3.462, 3.405, 21.791], [3.5, 5.151, 23.75], [10.127, 1.666, 22.283], [1.06, 1.666, 23.813], [1.057, 5.166, 23.808], [7.458, 10.416, 23.378], [7.705, 8.161, 17.187], [9.451, 6.925, 18.026], [0.739, 3.416, 21.992], [2.211, 10.412, 23.388], [6.311, 8.661, 23.802], [0.74, 10.413, 22.004], [8.907, 3.458, 19.429], [4.037, 2.198, 16.606], [6.306, 5.165, 23.8], [4.781, 8.917, 20.042], [8.747, 5.172, 23.741], [0.803, 7.589, 18.628], [5.67, 0.124, 18.787], [6.944, 7.37, 18.931], [9.776, 1.731, 20.184], [2.21, 6.908, 23.381], [7.135, 2.885, 15.794], [2.242, 8.673, 19.583], [4.87, 1.665, 22.28], [1.425, 8.0, 16.828], [6.308, 1.671, 23.803], [9.349, 3.405, 14.93], [4.624, 6.184, 14.405], [4.878, 8.66, 22.278], [8.98, 10.135, 14.274], [5.986, 10.415, 21.994], [4.576, 1.296, 20.097], [2.21, 3.412, 23.379], [5.992, 6.91, 21.98], [4.584, 5.286, 20.113], [7.19, 4.453, 14.412], [5.806, 10.354, 15.311], [6.846, 6.735, 14.289], [3.646, 0.502, 15.308], [6.042, 9.267, 17.216], [5.278, 8.596, 13.947], [1.613, 1.764, 16.682], [5.447, 4.001, 16.633], [3.245, 3.314, 15.112], [0.661, 0.204, 18.45], [1.96, 10.069, 16.256], [2.673, 4.072, 19.749], [5.557, 2.051, 14.787], [0.248, 9.602, 14.862], [3.556, 5.308, 16.151], [8.912, 9.604, 17.738], [0.671, 7.216, 14.833], [1.045, 3.398, 15.104], [7.923, 1.014, 15.175], [3.79, 2.025, 13.32]]}, "structure_after_r2SCAN": {"cell_angstrom": [10.5, 10.5, 29.0], "elements": "Si Si Si O Si O Si O O O O Si Si Si Si O O Si O Si Si O O Si O Si O O Si O O Si O Si O Si Si O Si Si Si O O O O O O O O Si O O O O Si O O O O O O O O O O O O O O O O O O Hf Hf O O O O O O O O O Hf O O O O O O O O Hf O O O Hf O Hf O O Hf O Hf Hf Hf O O O Hf O O Hf Hf O O Hf O O Hf Hf O O O Hf Hf O O Hf Hf O Hf O O O O Hf Hf O O Hf O O O Dy Dy O O O O O O O Dy Y O O Dy O Y Y O Y", "tags": "10111100011101110101110110100110100001000111000001010100100100000101011121111211211122212221211122121122112222222211222211212111121121211212122111111111111111111111", "positions_angstrom": [[2.852, 7.106, 11.082], [4.583, 10.281, 6.107], [5.744, 6.2, 11.015], [0.778, 0.223, 10.866], [1.425, 1.724, 17.983], [8.369, 3.795, 10.036], [7.96, 3.932, 8.493], [3.571, 0.845, 5.349], [2.392, 4.998, 7.611], [1.734, 3.505, 12.968], [5.938, 7.001, 9.63], [9.077, 4.585, 13.915], [2.43, 1.911, 5.866], [2.334, 10.326, 11.063], [4.617, 3.267, 10.378], [3.078, 0.561, 9.81], [4.439, 0.126, 7.71], [1.814, 4.294, 11.575], [9.932, 1.533, 7.365], [9.458, 4.688, 10.818], [9.752, 10.249, 10.772], [4.38, 7.058, 11.845], [4.771, 2.489, 8.888], [4.432, 7.568, 13.56], [5.327, 4.726, 10.544], [3.667, 1.329, 8.512], [3.206, 6.461, 9.653], [2.744, 3.464, 5.438], [8.448, 7.494, 6.664], [9.57, 6.115, 14.186], [2.891, 0.339, 12.449], [3.612, 7.319, 6.394], [2.003, 5.972, 11.921], [7.721, 10.218, 5.926], [0.664, 5.128, 5.745], [2.115, 6.365, 8.443], [6.062, 6.389, 8.133], [9.105, 10.292, 12.263], [2.249, 4.91, 5.986], [8.604, 1.15, 8.219], [9.87, 1.815, 5.762], [3.032, 3.66, 10.697], [9.767, 8.696, 10.317], [9.109, 6.202, 10.303], [9.361, 3.34, 5.424], [0.924, 1.578, 5.297], [7.606, 2.42, 8.034], [9.434, 7.773, 7.942], [8.337, 8.736, 5.623], [9.845, 7.362, 9.442], [4.711, 6.505, 7.272], [5.178, 2.319, 11.506], [7.852, 10.403, 7.538], [8.198, 8.662, 14.865], [9.651, 4.77, 6.168], [9.295, 4.494, 7.74], [0.788, 6.681, 9.248], [6.132, 10.405, 5.58], [3.072, 6.178, 5.338], [9.235, 4.334, 12.352], [4.128, 8.732, 5.808], [7.008, 7.414, 7.358], [8.808, 6.131, 5.833], [6.715, 4.896, 8.122], [2.352, 7.602, 7.404], [2.959, 7.992, 13.982], [8.712, 0.802, 5.182], [2.394, 8.64, 11.014], [2.51, 1.845, 7.493], [8.968, 0.716, 9.734], [6.874, 6.367, 12.073], [0.512, 4.267, 10.59], [9.28, 1.633, 23.459], [4.334, 7.125, 19.301], [9.709, 10.335, 19.234], [5.019, 6.516, 17.552], [6.275, 1.399, 16.979], [9.25, 3.384, 21.504], [10.921, 2.98, 17.771], [7.954, 4.935, 19.488], [1.596, 8.619, 23.532], [10.406, 8.449, 19.851], [1.774, 5.412, 15.562], [2.574, 6.07, 18.842], [5.405, 5.121, 21.989], [9.284, 8.625, 23.468], [9.247, 10.372, 21.512], [4.02, 0.152, 17.7], [6.524, 3.374, 21.692], [4.035, 1.626, 23.471], [9.253, 6.883, 21.503], [7.91, 0.61, 19.188], [1.28, 6.878, 21.703], [6.67, 5.225, 17.862], [3.538, 3.593, 17.556], [10.52, 5.05, 19.823], [4.036, 8.616, 23.459], [7.994, 6.874, 23.085], [2.407, 1.918, 19.296], [10.66, 5.129, 21.99], [8.184, 3.489, 17.514], [7.481, 6.278, 16.376], [7.989, 3.379, 23.085], [4.001, 6.855, 21.511], [9.049, 6.607, 19.525], [3.304, 0.06, 19.531], [10.66, 8.624, 22.002], [3.995, 10.378, 21.514], [3.996, 3.366, 21.505], [4.034, 5.112, 23.465], [10.661, 1.627, 21.997], [1.594, 1.627, 23.527], [1.591, 5.127, 23.523], [7.992, 10.376, 23.093], [8.131, 8.13, 16.976], [9.927, 6.912, 17.736], [1.272, 3.377, 21.706], [2.745, 10.372, 23.102], [6.845, 8.622, 23.516], [1.274, 10.374, 21.719], [9.4, 3.422, 19.16], [4.443, 2.162, 16.386], [6.839, 5.125, 23.514], [5.258, 8.909, 19.777], [9.281, 5.133, 23.456], [1.298, 7.509, 18.38], [6.162, 0.104, 18.544], [7.444, 7.416, 18.773], [10.284, 1.697, 19.895], [2.744, 6.869, 23.096], [7.506, 2.852, 15.641], [2.725, 8.597, 19.354], [5.404, 1.626, 21.994], [1.936, 7.956, 16.626], [6.842, 1.632, 23.518], [9.649, 3.387, 14.843], [4.939, 6.228, 14.313], [5.412, 8.62, 21.992], [9.355, 10.115, 14.188], [6.52, 10.376, 21.708], [5.066, 1.277, 19.832], [2.744, 3.373, 23.093], [6.526, 6.871, 21.694], [5.12, 5.235, 19.799], [7.503, 4.473, 14.322], [6.24, 10.352, 15.085], [7.168, 6.723, 14.151], [4.11, 0.483, 15.053], [6.486, 9.256, 16.984], [5.636, 8.606, 13.762], [2.084, 1.62, 16.462], [5.817, 3.972, 16.523], [3.57, 3.325, 14.947], [1.143, 0.115, 18.253], [2.438, 9.959, 15.894], [3.114, 4.019, 19.523], [5.915, 2.081, 14.607], [0.618, 9.502, 14.696], [3.909, 5.297, 16.035], [9.38, 9.58, 17.449], [1.017, 7.158, 14.665], [1.323, 3.404, 15.198], [8.301, 0.994, 15.064], [4.02, 1.994, 13.215]]}, "notes_on_the_results": {"known_limit": "Where our DFT code holds a lanthanide's 4f shell in the core, it uses pslibrary's PAW files with an added f projector. That projector was set by agreement with VASP, so a repeat in VASP isn't wholly independent. "}, "run_times": ["melt and quench of 2 cells with the learned potential PET-MAD, 64 runs (164 atoms): 2,441 to 5,552 s each on 4 vCPUs (AMD EPYC, Intel Xeon).", "r²SCAN relaxation in our DFT code, 128 runs (164 atoms): 108 to 2,228 s each on 16 vCPUs (AMD EPYC, Intel Xeon).", "HSE06 single point in our DFT code, 4 runs (164 atoms): 458 to 1,429 s each on 16 vCPUs (AMD EPYC, Intel Xeon)."]}